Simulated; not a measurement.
{"formula": "C14H6Br2O2", "space_group": "P-1", "property": "effective masses", "method": {"name": "r²SCAN+rVV10 without spin–orbit coupling or phonons, as the bare bands' conductivity masses, averaged over each edge's carriers at 300 K", "program": "The DFT code and BoltzTraP2 26.3.1"}, "notes": ["A carrier's mass is the harmonic mean over directions.", "The distance to the next band is the least at one k-point, among the states within 0.1 eV of the edge.", "Values are capped at 50 mₑ. A heavier mass is only rough, and the interpolation's noise can make it far too light.", "Coordinates of k are in the reciprocal axes of the conventional cell."], "caution": "The crystal's structure or ground state is in some doubt; see the notes after the results.", "structure": {"cell": {"a": 7.148, "b": 7.908, "c": 11.224, "alpha": 73.75, "beta": 76.39, "gamma": 64.57}, "sites": [["C", "2i", 0.1835, 0.2668, 0.2911], ["C", "2i", 0.1967, 0.3755, 0.3646], ["C", "2i", 0.2048, 0.0795, 0.339], ["C", "2i", 0.2261, 0.296, 0.489], ["C", "2i", 0.235, 0.9999, 0.4645], ["C", "2i", 0.2408, 0.1087, 0.5427], ["C", "2i", 0.2511, 0.1393, 0.7563], ["C", "2i", 0.2594, 0.7992, 0.5117], ["C", "2i", 0.2677, 0.0638, 0.8824], ["C", "2i", 0.2591, 0.0284, 0.6762], ["C", "2i", 0.2843, 0.8365, 0.7279], ["C", "2i", 0.2942, 0.8741, 0.9307], ["C", "2i", 0.2946, 0.7104, 0.6498], ["C", "2i", 0.3024, 0.7595, 0.855], ["H", "2i", 0.1852, 0.521, 0.3263], ["H", "2i", 0.1999, -0.0078, 0.2818], ["H", "2i", 0.2375, 0.3852, 0.5425], ["H", "2i", 0.2342, 0.2866, 0.7218], ["H", "2i", 0.2618, 0.1521, 0.9426], ["H", "2i", 0.3257, 0.6108, 0.8908], ["O", "2i", 0.2535, 0.7013, 0.4474], ["O", "2i", 0.3269, 0.5418, 0.6888], ["Br", "2i", 0.1364, 0.3773, 0.1224], ["Br", "2i", 0.3301, 0.7711, 0.1019]], "relaxed_in": "r²SCAN+rVV10", "starting_structure": "a measured one from the Crystallography Open Database"}, "values": {"electron_mass_mₑ": 4.7, "electron_masses_by_direction_mₑ": {"at 16° from [1−10]": 2.1, "at 11° from [110]": 6.8, "at 6° from the normal to the ab plane": 45}, "electron_density_of_states_mass_mₑ": 5.4, "effective_density_of_conduction_states_at_300_K_per_cm3": 3.1e+20, "conduction_bottom_at": "zone-boundary point k = (0, 0.5, 0.5)", "distance_to_the_next_conduction_band_eV": 0.16, "hole_mass_mₑ": 5.8, "hole_masses_by_direction_mₑ": {"at 3° from [10−1]": 2.9, "at 23° from [101]": 6.4, "at 4° from the normal to the ac plane": "over 50"}, "hole_density_of_states_mass_mₑ": 7.7, "effective_density_of_valence_states_at_300_K_per_cm3": 5.3e+20, "valence_top_at": "zone-boundary point k = (0, 0.5, 0)", "distance_to_the_next_valence_band_eV": 0.11}, "ground_state": {"method": "r²SCAN+rVV10", "program": "dft", "energy_above_hull_meV_per_atom": 282, "magnetic_order": "none"}, "notes_on_the_results": {"notes": ["The conduction band comes within 0.02 eV of its bottom at the zone-boundary point k = (0, 0.5, 0) too.", "Holes, whose edge lies at the zone-boundary point k = (0, 0.5, 0): 2.91 mₑ at 3° from [10−1], 6.43 at 23° from [101] and 59 at 4° from the normal to the ac plane, with a harmonic mean of 5.81. Their density-of-states mass, with all bands and valleys, is 7.65 mₑ. At the edge's own wavevector, the next band lies 0.29 eV lower. Among the states within 0.1 eV of the edge, that vertical distance falls to about 0.11 eV.", "The remaining notes are on the crystal's structure and ground state.", "In our tests on crystals of molecules, so narrow a gap in r²SCAN+rVV10 was typically 25 to 40% narrower than HSE06's, which may itself be too narrow."], "on_the_method": {"known_error": "We have no test on crystals of molecules or on bands as narrow as its electrons' and holes', whose masses depend strongly on the functional, and whose real carriers often hop as small polarons."}}, "run_times": {"this_property": ["r²SCAN+rVV10 single point with band energies, 6 runs (48 atoms, 18 k-points): from 9 s (bands at 14 k-points) to 50 s (bands at 287 k-points) on 16 vCPUs, summing to 2.8 min.", "BoltzTraP2, band interpolation and Boltzmann transport (48 atoms, 6 bands, 329 irreducible k-points): 5 s on 4 vCPUs (AMD EPYC).", "Together these used 46 vCPU-minutes."]}}